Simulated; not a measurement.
{"formula": "CaMg4Si3", "space_group": "P4/mmm", "property": "electric field gradients and quadrupole couplings", "method": {"name": "r²SCAN", "program": "dft", "known_error": "In our tests on 74 crystals, 83 quadrupole couplings of various elements lay typically 10% from the measured ones, and within 25% four times in five, though small ones can be far off."}, "notes": ["The gradients are for atoms at rest. Vzz is the tensor's principal value of largest size. A coupling is the size of eQVzz/h, for the isotope's tabulated quadrupole moment Q (Stone, IAEA, INDC(NDS)-0833, 2021). A site's number counts its element's sites in the structure's order."], "caution": "Some of these results are doubtful; see the notes after them.", "values": {"sites": {"Ca": {"Vzz_1e21_V_per_m2": 0.52, "asymmetry": 0.0, "isotope": "43Ca", "quadrupole_coupling_size_MHz": 0.514, "highest_NQR_line_MHz": 0.11}, "Mg": {"Vzz_1e21_V_per_m2": -0.13, "asymmetry": 0.62, "Vzz_axis": "along c", "isotope": "25Mg", "quadrupole_coupling_size_MHz": 0.625, "highest_NQR_line_MHz": 0.176}, "Si1": {"Vzz_1e21_V_per_m2": 0.86, "asymmetry": 0.0}, "Si2": {"Vzz_1e21_V_per_m2": 2.2, "asymmetry": 0.0}}}, "structure": {"cell": {"a": 4.436, "c": 8.668}, "sites": [["Ca", "1a", 0, 0, 0], ["Mg", "4i", 0, 0.5, 0.316], ["Si", "1b", 0, 0, 0.5], ["Si", "2h", 0.5, 0.5, 0.1374]], "relaxed_in": "r²SCAN", "starting_structure": "a calculated one from the Alexandria database"}, "ground_state": {"method": "r²SCAN", "program": "dft", "energy_above_hull_meV_per_atom": 23, "magnetic_order": "none"}, "notes_on_the_results": {"notes": ["At Ca, Si1 and Si2, a coarser mesh of k-points may change the gradient by up to a quarter, or by 0.04 × 10²¹ V/m² where it is small."]}, "run_times": {"this_property": ["r²SCAN single point with electric field gradients (8 atoms, 2,366 k-points): 8 s on 16 vCPUs (AMD EPYC).", "r²SCAN single point with electric field gradients (8 atoms, 1,000 k-points): 10 s on 4 vCPUs (AMD EPYC).", "Together these used 2.8 vCPU-minutes."]}}